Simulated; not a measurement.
{"material": "Pd(111) on BaSO₄(100) (baryte structure)", "family": "metal films on oxides and halides", "design": {"metal": "Pd(111)", "substrate": "BaSO4(100)"}, "interface": "Pd(111) on BaSO₄(100) (baryte structure)", "metal_structure": "fcc", "model": "A clean film on a clean face, at 0 K. It is strained to a common cell with at least six of its atoms to a layer, and never to a smaller one or a multiple of that, even where the two lattices match, so it usually meets the face at many different sites. The work of adhesion is the work to part them, or twice the metal's surface energy if that is less. The contact angle follows from it by the Young–Dupré equation.", "method": "r²SCAN+rVV10 with PAW at 450 eV, in the DFT code. The learned potential PET-MAD searched for the face's reconstruction and the film's placing, and DFT relaxed the lowest that it found, with the ceramic's lower half held and the film's outer layers rigid. There is no dipole correction. Each material's crystal and surface energy, and an insulator's band edges, were calculated once beforehand, and aren't among this design's timed runs.", "check_against_measurements": {"summary": "The work of adhesion was compared with published wetting, mostly read at second hand (Harding 1970, Ogino 1973, Li 1992, Gladkikh 2015, and others). Nearly all is of liquid drops, whose works were divided by 0.78, the median ratio of the liquids' measured tensions to the calculated surface energies. On 46 pairs, changes were 0.73 J/m² off, against 0.84 for predicting none, but changes of substrate alone were no better than predicting none, and Fe, Co and Ni on silica came out about 1 J/m² too low. So the least change is supported only for a change of metal. A single contact angle, fitted to all pairs, does better, at 0.60. Pairs that reacted in the laboratory were left out, though some are allowed here, such as Ti on MgO. The angle was not scored, and the height and the barrier are unchecked. Three pairs that were found later, on Y₂O₃ and BaTiO₃, were missed by 0.4 to 0.6 J/m², and leave those figures nearly as they are. Only 16 of the listed crystals were compared, so the rest are unchecked, as are films of Sb, Bi and compounds.", "properties": {"work of adhesion": {"bar": "missed, with an error in a change of 0.73 J/m² where at most 0.45 was allowed, and 73% of signs right where 80% were needed", "least_change_taken_as_resolved": "0.8 J/m²"}}, "failed": {"a work of adhesion's change between two substrates": "an error in a change of 0.68 J/m², against a bar of 0.45 and 0.60 for predicting no change"}}, "work_of_adhesion_J_per_m2": 0.55, "work_to_part_J_per_m2": 0.55, "work_to_part_before_sides_relax_J_per_m2": 0.62, "work_to_part_by_PET_MAD_J_per_m2": 0.36, "given_back_as_sides_relax_J_per_m2": {"film": 0.0, "ceramic": 0.07}, "contact_angle_degrees": 135, "metal_surface_energy_J_per_m2": 1.89, "ceramic_surface_energy_mean_of_both_faces_J_per_m2": 0.85, "first_layer_above_highest_ceramic_atom_angstrom": 2.16, "first_layer_to_nearest_ceramic_atom": {"Pd–S": {"least_angstrom": 3.29, "mean_angstrom": 4.02, "film_atoms": 12, "film_atoms_near_the_least": 4, "near_means_within_angstrom": 0.35}, "Pd–O": {"least_angstrom": 2.2, "mean_angstrom": 3.04, "film_atoms": 12, "film_atoms_near_the_least": 2, "near_means_within_angstrom": 0.35}, "Pd–Ba": {"least_angstrom": 3.51, "mean_angstrom": 4.27, "film_atoms": 12, "film_atoms_near_the_least": 2, "near_means_within_angstrom": 0.35}}, "in_the_top_angstrom_of_a_cell_of_the_bare_face": "1 O", "area_angstrom2": 77.1, "film_principal_strains": [-0.0033, -0.0174], "angle_as_laid_between_film_shortest_in_plane_bond_and_face_shortest_repeat_degrees": 0.0, "k_mesh": [5, 2, 1], "electron_barrier_with_HSE06_edges_eV": 4.1, "ceramic_HSE06_gap_on_its_mesh_eV": 8.26, "barrier_range_over_the_middle_atoms_eV": 0.3, "barrier_definition": "The bulk's HSE06 conduction edge, lined up on the electrostatic potential at the slab's middle atoms, less the slab's r²SCAN+rVV10 Fermi level. The range is the span of those atoms' line-ups. That span is between single sites of a thin, relaxed slab, and isn't the mean's error. In 173 test designs the innermost atoms alone moved the mean by at most about 0.25 eV.", "bulk_HSE06_and_r2SCAN_edges_seconds_on_16_CPUs": 94, "crystals": ["BaSO₄ is indexed in Pnma, with a = 8.848 Å, b = 5.408 Å, c = 7.126 Å, as DFT relaxed it. It started from the Crystallography Open Database's entry 8107510, which PET-MAD relaxed first."], "structure_relaxed_by_PET_MAD": {"cell_angstrom": [[5.408, 0.0, 0.0], [0.0, 14.252, 0.0], [0.0, 0.0, 29.303]], "elements": ["S", "S", "O", "O", "O", "O", "O", "O", "Ba", "Ba", "O", "O", "O", "O", "Ba", "Ba", "O", "O", "O", "O", "O", "O", "S", "S", "S", "S", "O", "O", "O", "O", "O", "O", "Ba", "Ba", "O", "O", "O", "O", "Ba", "Ba", "O", "O", "O", "O", "O", "O", "S", "S", "Pd", "Pd", "Pd", "Pd", "Pd", "Pd", "Pd", "Pd", "Pd", "Pd", "Pd", "Pd", "Pd", "Pd", "Pd", "Pd", "Pd", "Pd", "Pd", "Pd", "Pd", "Pd", "Pd", "Pd", "Pd", "Pd", "Pd", "Pd", "Pd", "Pd", "Pd", "Pd", "Pd", "Pd", "Pd", "Pd", "Pd", "Pd", "Pd", "Pd", "Pd", "Pd", "Pd", "Pd", "Pd", "Pd", "Pd", "Pd"], "positions_angstrom": [[1.354, 5.876, 6.717], [1.354, 13.002, 6.717], [0.164, 4.978, 6.866], [0.164, 12.103, 6.866], [2.543, 4.976, 6.866], [2.543, 12.102, 6.866], [1.354, 13.772, 5.5], [1.354, 6.646, 5.5], [1.353, 2.591, 7.662], [1.353, 9.717, 7.662], [1.355, 6.825, 7.903], [1.355, 13.951, 7.903], [4.056, 3.179, 8.774], [4.056, 10.305, 8.774], [4.057, 5.976, 8.832], [4.057, 13.102, 8.832], [1.352, 4.3, 9.707], [1.352, 11.425, 9.707], [5.259, 1.333, 9.748], [5.259, 8.458, 9.748], [2.852, 1.333, 9.748], [2.852, 8.458, 9.748], [4.056, 2.202, 9.893], [4.056, 9.328, 9.893], [1.352, 4.847, 11.072], [1.341, 11.974, 11.07], [0.137, 5.679, 11.284], [0.141, 12.83, 11.268], [2.552, 5.703, 11.277], [2.553, 12.812, 11.289], [4.055, 2.878, 11.196], [4.06, 10.004, 11.196], [1.37, 1.087, 11.978], [1.327, 8.188, 11.996], [1.367, 3.808, 12.147], [1.324, 10.936, 12.144], [4.052, 0.429, 12.654], [4.082, 7.516, 12.662], [4.04, 4.49, 13.382], [4.046, 11.64, 13.336], [2.942, 9.15, 14.062], [2.874, 1.777, 14.296], [4.232, -0.209, 14.899], [3.506, 6.902, 14.857], [5.277, 1.899, 14.165], [5.27, 8.614, 14.459], [4.106, 1.001, 14.025], [3.962, 8.072, 14.035], [3.071, 16.493, 16.981], [5.792, 16.489, 16.968], [4.452, 18.836, 16.964], [3.102, 21.219, 17.026], [7.144, 18.841, 16.955], [5.816, 21.209, 17.012], [4.475, 23.625, 17.012], [3.094, 25.964, 16.973], [7.168, 23.616, 16.993], [5.813, 25.965, 16.98], [4.444, 14.086, 17.054], [7.142, 14.089, 17.022], [3.09, 14.915, 19.303], [5.794, 14.913, 19.288], [4.44, 17.286, 19.273], [3.099, 19.654, 19.281], [7.143, 17.285, 19.276], [5.804, 19.654, 19.282], [4.469, 22.034, 19.307], [3.117, 24.41, 19.281], [7.174, 22.029, 19.279], [5.822, 24.41, 19.294], [4.456, 26.784, 19.29], [7.161, 26.783, 19.292], [3.104, 13.346, 21.556], [5.808, 13.346, 21.556], [4.456, 15.721, 21.556], [3.104, 18.096, 21.556], [7.16, 15.721, 21.556], [5.808, 18.096, 21.556], [4.456, 20.471, 21.556], [3.104, 22.847, 21.556], [7.16, 20.471, 21.556], [5.808, 22.847, 21.556], [4.456, 25.222, 21.556], [7.16, 25.222, 21.556], [3.104, 16.513, 23.803], [5.808, 16.513, 23.803], [4.456, 18.888, 23.803], [3.104, 21.263, 23.803], [7.16, 18.888, 23.803], [5.808, 21.263, 23.803], [4.456, 23.638, 23.803], [3.104, 26.014, 23.803], [7.16, 23.638, 23.803], [5.808, 26.014, 23.803], [4.456, 14.137, 23.803], [7.16, 14.137, 23.803]]}, "structure_relaxed_by_DFT": {"cell_angstrom": [[5.408, 0.0, 0.0], [0.0, 14.252, 0.0], [0.0, 0.0, 29.303]], "elements": ["S", "S", "O", "O", "O", "O", "O", "O", "Ba", "Ba", "O", "O", "O", "O", "Ba", "Ba", "O", "O", "O", "O", "O", "O", "S", "S", "S", "S", "O", "O", "O", "O", "O", "O", "Ba", "Ba", "O", "O", "O", "O", "Ba", "Ba", "O", "O", "O", "O", "O", "O", "S", "S", "Pd", "Pd", "Pd", "Pd", "Pd", "Pd", "Pd", "Pd", "Pd", "Pd", "Pd", "Pd", "Pd", "Pd", "Pd", "Pd", "Pd", "Pd", "Pd", "Pd", "Pd", "Pd", "Pd", "Pd", "Pd", "Pd", "Pd", "Pd", "Pd", "Pd", "Pd", "Pd", "Pd", "Pd", "Pd", "Pd", "Pd", "Pd", "Pd", "Pd", "Pd", "Pd", "Pd", "Pd", "Pd", "Pd", "Pd", "Pd"], "positions_angstrom": [[1.354, 5.876, 6.717], [1.354, 13.002, 6.717], [0.164, 4.978, 6.866], [0.164, 12.103, 6.866], [2.543, 4.976, 6.866], [2.543, 12.102, 6.866], [1.354, 13.772, 5.5], [1.354, 6.646, 5.5], [1.353, 2.591, 7.662], [1.353, 9.717, 7.662], [1.355, 6.825, 7.903], [1.355, 13.951, 7.903], [4.056, 3.179, 8.774], [4.056, 10.305, 8.774], [4.057, 5.976, 8.832], [4.057, 13.102, 8.832], [1.352, 4.3, 9.707], [1.352, 11.425, 9.707], [5.259, 1.333, 9.748], [5.259, 8.458, 9.748], [2.852, 1.333, 9.748], [2.852, 8.458, 9.748], [4.056, 2.202, 9.893], [4.056, 9.328, 9.893], [1.346, 4.825, 11.084], [1.343, 11.951, 11.084], [0.125, 5.646, 11.294], [0.145, 12.811, 11.276], [2.54, 5.688, 11.285], [2.56, 12.78, 11.303], [4.054, 2.89, 11.18], [4.063, 10.016, 11.18], [1.372, 1.046, 11.983], [1.3, 8.158, 11.995], [1.371, 3.773, 12.136], [1.317, 10.902, 12.137], [4.055, 0.451, 12.558], [4.048, 7.551, 12.556], [3.999, 4.442, 13.461], [4.064, 11.583, 13.446], [2.869, 9.13, 13.98], [2.872, 1.767, 14.21], [4.253, -0.204, 14.799], [3.544, 6.914, 14.761], [5.267, 1.916, 14.072], [5.218, 8.706, 14.32], [4.109, 1.001, 13.934], [3.93, 8.094, 13.932], [3.094, 16.493, 16.951], [5.813, 16.492, 16.941], [4.475, 18.843, 16.935], [3.134, 21.221, 16.966], [7.17, 18.85, 16.924], [5.844, 21.222, 16.983], [4.493, 23.621, 16.974], [3.112, 25.968, 16.934], [7.187, 23.618, 16.95], [5.829, 25.972, 16.933], [4.457, 14.089, 16.988], [7.157, 14.095, 16.98], [3.107, 14.91, 19.25], [5.808, 14.91, 19.241], [4.457, 17.281, 19.232], [3.112, 19.657, 19.228], [7.161, 17.282, 19.234], [5.818, 19.652, 19.235], [4.475, 22.032, 19.254], [3.124, 24.408, 19.237], [7.184, 22.031, 19.236], [5.83, 24.408, 19.244], [4.468, 26.783, 19.233], [7.171, 26.78, 19.236], [3.111, 13.335, 21.5], [5.815, 13.335, 21.5], [4.463, 15.71, 21.5], [3.111, 18.086, 21.5], [7.167, 15.71, 21.5], [5.815, 18.086, 21.5], [4.463, 20.461, 21.5], [3.111, 22.836, 21.5], [7.167, 20.461, 21.5], [5.815, 22.836, 21.5], [4.463, 25.211, 21.5], [7.167, 25.211, 21.5], [3.111, 16.502, 23.747], [5.815, 16.502, 23.747], [4.463, 18.877, 23.747], [3.111, 21.253, 23.747], [7.167, 18.877, 23.747], [5.815, 21.253, 23.747], [4.463, 23.628, 23.747], [3.111, 26.003, 23.747], [7.167, 23.628, 23.747], [5.815, 26.003, 23.747], [4.463, 14.127, 23.747], [7.167, 14.127, 23.747]]}, "run_times": ["search of a film's placings with PET-MAD (96 atoms): 108 s on 16 vCPUs (AMD EPYC).", "r²SCAN+rVV10 relaxation of a slab, 5 runs (48 to 96 atoms): 47 to 430 s each on 16 vCPUs (AMD EPYC, Intel Xeon).", "r²SCAN+rVV10 levels of a slab (96 atoms): 111 s on 16 vCPUs (AMD EPYC)."]}